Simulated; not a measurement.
{"formula": "MgCdTe2", "space_group": "P3m1", "property": "Pockels effect", "method": {"name": "r²SCAN perturbation theory for χ⁽²⁾, the Raman tensors and the Born charges, and r²SCAN+rVV10 finite displacements for the vibrations at Γ, in a clamped cell at 0 K and at low optical frequency", "program": "The DFT code, with our own scripts for combining those by Veithen, Gonze and Ghosez's formula", "known_error": "In our tests on ten bulk crystals with gaps over 1.5 eV in r²SCAN, a main entry was typically 16% from the measured one and 0.6 to 1.3 times it, but three or four times off against films of AlN and GaN, and other entries were rougher."}, "notes": ["r is in Voigt's notation, with x along a and z along c. Symmetry gives the entries that aren't listed, and all change sign in the inverted crystal.", "Each largest value is over all polarisations of the light and directions of the field. The field's sense, which isn't given, is the one that makes r positive, and its parts' signs follow that.", "A field E changes the refractive index n by −n³rE/2.", "The values leave out spin–orbit coupling.", "The remaining notes are on the crystal's structure and ground state.", "The gap in r²SCAN+rVV10 is typically 20 to 30% too narrow, by our tests.", "With spin–orbit coupling a gap in r²SCAN+rVV10 is usually too narrow, so it needn't be nearer the real one than the gap without."], "structure": {"cell": {"a": 4.584, "c": 7.483}, "sites": [["Mg", "1a", 0, 0, 0], ["Cd", "1b", "1/3", "2/3", 0.4951], ["Te", "1a", 0, 0, 0.6266], ["Te", "1b", "1/3", "2/3", 0.1175]], "relaxed_in": "r²SCAN+rVV10", "starting_structure": "a calculated one from the Alexandria database"}, "values": {"largest_r_pm_per_V": 3.2, "largest_n3r_pm_per_V": 47.2, "largest_n3r_over_the_permittivity_along_the_field_pm_per_V": 5.53, "of_the_largest_r": {"light_polarised": "at θ = 71° from z and φ = 30° from x", "field": "at θ = 66° from z and φ = 30° from x", "electrons_part_pm_per_V": 2.46, "ions_part_pm_per_V": 0.74, "clamped_permittivity_along_the_field": 8.54, "vibrations_that_give_most": [{"frequency_cm-1": 140, "part_pm_per_V": 0.32, "kinetic_energy": "50% on Cd and 50% on Te"}, {"frequency_cm-1": 33, "part_pm_per_V": 0.19, "kinetic_energy": "69% on Te and 21% on Cd"}, {"frequency_cm-1": 142, "part_pm_per_V": 0.1, "kinetic_energy": "52% on Te and 48% on Cd"}]}, "r_pm_per_V": {"r33": 3.02, "r22": 2.1, "r13": -1.83, "r51": -1.68}, "electrons_parts_pm_per_V": {"r33": 2.99, "r22": 1.64, "r13": -1.35, "r51": -1.35}, "ions_parts_pm_per_V": {"r33": 0.03, "r22": 0.46, "r13": -0.48, "r51": -0.33}, "refractive_indices_for_light_polarised": {"across c": 2.454, "along c": 2.451}}, "ground_state": {"method": "r²SCAN+rVV10", "program": "dft", "energy_above_hull_meV_per_atom": 4, "magnetic_order": "none"}, "notes_on_the_results": {"notes": ["The electrons' response keeps r²SCAN's own gap, which is about 1.9 eV on its k-mesh, though a mesh can miss the band edges. The cell is clamped, as above its acoustic resonances, so the part that a piezoelectric strain adds is left out.", "The product n³r is largest for about the same light and field as r.", "The ratio of n³r to the clamped permittivity along the field is largest for about the same light and field as r."]}, "run_times": {"this_property": ["r²SCAN DFPT Raman tensors and χ⁽²⁾ with their ground state (4 atoms, 75 k-points, 486-point k-mesh for the density and further k-points of its own for the field's response): 2.7 min on 16 vCPUs (AMD EPYC).", "r²SCAN+rVV10 finite-difference Γ-point phonons with their ground state (4 atoms, 144 k-points): 22 s on 16 vCPUs (Intel Xeon).", "r²SCAN DFPT permittivity and Born charges with their ground state (4 atoms, 144 k-points, further k-points of its own for the field's response): 47 s on 4 vCPUs (AMD EPYC).", "Together these used 52 vCPU-minutes."]}}